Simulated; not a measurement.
{"title": "The resistivity that dilute W adds to Cu", "method": "Plane-wave PAW DFT in our DFT code, at 570 eV with a Fermi–Dirac smearing of 0.1 eV. In a small cell of 64 sites, r²SCAN relaxed each defect from one or more shaken starts with no symmetry, and the lowest end was searched for lower electronic and magnetic states in each functional but LAK, which is run without spin, and only where r²SCAN finds no moment. A moment that gains under 0.01 eV is dropped. That form, and up to two within 0.2 eV of it, were then relaxed with their symmetry held in a large cell of 216 sites at the crystal's own lattice, which chose between them. The resistivity is that of a lone defect in the infinite metal, to all orders in the large cell's self-consistent potential (on 4×4×4 k-points), and is averaged over its equivalent sites and orientations. One at.% is one defect for each 100 of the crystal's atoms. PBEsol, RPBE and LAK take the same structure, scaled to their own volume of the crystal. It's the cold, dilute limit, with no phonons, clusters or Kondo effect, and with no spin–orbit coupling unless that is named.", "our tests": "In our r²SCAN tests on about ten symmetric defects in six good metals, a denser mesh or a smearing of 0.04 eV changed the resistivity by at most 2%, and a cell of half the size by at most 4% (or 5% for one very weak scatterer). On 28 impurities' places, about twice as many fresh starts of the same kinds found nothing lower by more than about 0.01 eV, but other kinds of start often did. The functionals' spread is no bound on the error. Where H, B, C, N, O, F, P, S, Cl or Ar stands for a host atom, it was also searched from farther off that site. That found a lower form or pair at about one site in five, as their records say. Other guests had that search only in a few roomy hosts. About 600 of the searched sites also had a wider search in VASP, which led to a still lower form or pair at about 4% of them, so some of the rest probably have one too.", "lab check": "This method passed its lab check on elemental metals. The main method differed from the measured residual resistivities of 67 solutes and vacancies, in 12 elemental metals, by 30% on average, where our limit for passing is 35%. The 6 vacancies were off by a factor of 1.6 on average (5 too high), and the 12 solutes in cobalt by a factor of 1.6 on average (11 too low). The worst was a magnetic solute, too low by a factor of 4.9 in r²SCAN, but within a quarter in three other functionals. The main method differed from 6 less certain values, among them Ru's only two, by a factor of 2.3 on average. We found no measurement for Rh, Ir or a compound.", "host": {"formula": "Cu", "structure": "fcc", "space group": "Fm-3m (225)", "a, b and c in r²SCAN, Å": [3.576, 3.576, 3.576]}, "defects": [{"defect": "W on the Cu site", "the added resistivity in the dilute limit, in µΩ·cm per at.%, as a mean over directions": {"r²SCAN": 17.6, "PBEsol": 17.7, "RPBE": 18.1, "LAK": 17.6}, "the methods' range, as % of their mean": 3, "that resistivity from the small cell, in r²SCAN": {"relaxed": 17.6, "with the host's atoms left on their sites": 17.6, "relaxed, with spin–orbit coupling": 17.2}, "the relaxed defect, in r²SCAN": {"nearest atoms' distances from it, Å (and those of their sites in the perfect crystal)": ["12 Cu at 2.57 (2.53)"], "largest move of a host atom, Å": 0.04, "swelling of the crystal at a fixed number of sites, Å³, from the stress": 5.9, "Bader charge, e": 0.57}, "search": {"starts": 1}, "doubts": ["Some of these results are doubtful; see the notes after them."], "notes_on_the_results": {"doubts": ["Its r²SCAN energy of formation is about 0.3 eV lower than in the small cell, and so may not have converged."]}}], "series": ["The resistivity of W in place of an atom in conductors for wiring", "The resistivity of foreign atoms on the Cu site of Cu"], "structures, in r²SCAN": {"crystal": {"primitive vectors, Å": [[0.0, 1.7879, 1.7879], [1.7879, 0.0, 1.7879], [1.7879, 1.7879, 0.0]], "atoms, Å": ["Cu 0 0 0"], "supercell, in primitive vectors": [[6, 0, 0], [0, 6, 0], [0, 0, 6]]}, "W on the Cu site": {"place in the crystal, Å": [0.0, 0.0, 0.0], "nearest atoms, from there": ["W 0 0 0", "Cu 1.816 1.816 0", "Cu -1.816 -1.816 0", "Cu 1.816 0 1.816", "Cu 0 -1.816 1.816", "Cu -1.816 0 -1.816", "Cu 0 1.816 -1.816", "Cu 0 1.816 1.816", "Cu -1.816 0 1.816", "Cu -1.816 1.816 0", "Cu 0 -1.816 -1.816", "Cu 1.816 0 -1.816", "Cu 1.816 -1.816 0", "Cu 0 0 3.579", "Cu 0 3.579 0", "Cu -3.579 0 0", "Cu 3.579 0 0", "Cu 0 -3.579 0", "Cu 0 0 -3.579"]}}, "run_times": ["r²SCAN relaxation of the perfect crystal in our DFT code (1 atoms): 4 s on 8 vCPUs (AMD EPYC).", "r²SCAN relaxations from several starts, without symmetry, in our DFT code (64 atoms): 466 s on 16 vCPUs (AMD EPYC).", "r²SCAN search for lower electronic states in our DFT code (64 atoms): 319 s on 16 vCPUs (AMD EPYC).", "PBEsol stresses of the perfect crystal, for its volume, in our DFT code (1 atoms): 5 s on 8 vCPUs (AMD EPYC).", "PBEsol search for lower electronic states in our DFT code (64 atoms): 104 s on 16 vCPUs (AMD EPYC).", "RPBE stresses of the perfect crystal, for its volume, in our DFT code (1 atoms): 6 s on 8 vCPUs (AMD EPYC).", "RPBE search for lower electronic states in our DFT code (64 atoms): 135 s on 16 vCPUs (AMD EPYC).", "r²SCAN relaxation in our DFT code (216 atoms): 72 s on 16 vCPUs (AMD EPYC).", "r²SCAN residual resistivity in our DFT code, 3 runs (64 to 216 atoms): 29 to 389 s each on 16 vCPUs (AMD EPYC, Intel Xeon).", "PBEsol residual resistivity in our DFT code (216 atoms): 271 s on 16 vCPUs (AMD EPYC).", "RPBE residual resistivity in our DFT code (216 atoms): 309 s on 16 vCPUs (AMD EPYC).", "LAK stresses of the perfect crystal, for its volume, in our DFT code (1 atoms): 6 s on 8 vCPUs (AMD EPYC).", "LAK residual resistivity in our DFT code (216 atoms): 330 s on 16 vCPUs (AMD EPYC).", "r²SCAN+SOC residual resistivity in our DFT code (64 atoms): 189 s on 16 vCPUs (AMD EPYC).", "r²SCAN single point on the perfect supercell in our DFT code, 2 runs (64 to 216 atoms): 12 to 35 s each on 16 vCPUs (AMD EPYC).", "PBEsol single point on the perfect supercell in our DFT code (216 atoms): 30 s on 16 vCPUs (AMD EPYC).", "RPBE single point on the perfect supercell in our DFT code (216 atoms): 32 s on 16 vCPUs (AMD EPYC).", "r²SCAN stresses of the perfect crystal, for its volume, in our DFT code (1 atoms): 7 s on 8 vCPUs (AMD EPYC)."]}